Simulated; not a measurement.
{"formula": "MoN2", "space_group": "P6_3/mmc", "property": "point defect", "of": {"defect": "C on N's site"}, "method": {"name": "HSE06 supercell at one k-point, with the atoms held where r²SCAN left them after a search in PBEsol, and corrected for its size", "program": "VASP 6.6.1, with our DFT code for the band gap and the permittivities, and pydefect 0.10.1 for the correction"}, "notes": ["Charges from +3 to −3 were calculated, in a supercell of 72 atoms whose images lie 9.7 Å apart. There, at one mean-value k-point, away from Γ, VASP relaxed 20 defect structures with PBEsol, and then, with r²SCAN, the best at each charge that the defect held. A relaxation stops, often at its first step in the second functional, once it is predicted to gain under 4 meV more in the first or 8 meV in the second, and that gain is counted. One that runs out of steps may have up to 50 meV left. The size correction (after Kumagai and Oba) uses a static permittivity of 13.0 to 17.4 by axis.", "Only the nearest neighbours are listed, so longer bonds may be left out.", "A shallow level's depth isn't the hybrid's own, since the model takes its mass and permittivity from the study in r²SCAN.", "The remaining notes are on the crystal's structure and ground state.", "The gap in r²SCAN is typically 20 to 30% too narrow, by our tests."], "values": {"host_band_gap_eV": 1.58, "stable_charges": [0, -1], "transition_levels": [{"charges": "0/-1", "above_valence_band_eV": 0.03, "below_conduction_band_eV": 1.55, "kind": "shallow acceptor"}]}, "structure": {"cell": {"a": 2.912, "c": 7.715}, "sites": [["Mo", "2c", "1/3", "2/3", 0.25], ["N", "4e", 0, 0, 0.0893]], "relaxed_in": "r²SCAN", "starting_structure": "a calculated one from the Open Quantum Materials Database"}, "ground_state": {"method": "r²SCAN", "program": "our DFT code", "energy_above_hull_meV_per_atom": 32, "magnetic_order": "none"}, "notes_on_the_results": {"notes": ["VASP then ran HSE06 on two of the defect's structures and on the perfect cell, with the atoms held. Those are the states that were stable in r²SCAN or might become so, and the hybrid hasn't tested any other charge. The valence-band top is the perfect cell's highest level, moved by r²SCAN's step from its k-point to the true top, and the gap of 1.6 eV is HSE06's by our DFT code.", "As the Fermi level rises through the gap, the defect's charge goes from 0 to −1. (0/−1) is shallow: no deeper state of its hole was found, and a hydrogen-like model with a calculated band mass of 0.52 free-electron masses binds it by roughly 0.028 eV. No positive state was found to be stable in the gap.", "Counting from the valence-band top, the study from r²SCAN's energies, in the same gap, has (0/−1) shallow, about 0.028 eV from the valence-band top by a hydrogen-like model.", "At a charge of −1, it has 1 N at 1.38 Å, where N had 1 N at 1.38 Å."], "on_the_method": {"known_error": "Only two deep acceptors' levels were checked, which were 0.06 and 0.13 eV deeper than measured."}}, "run_times": {"this_property": ["Our DFT code, r²SCAN single point (6 atoms, 192 k-points): 5 s on 4 vCPUs (AMD EPYC).", "Our DFT code, HSE06 single point (6 atoms, 324 k-points): 10 s on 16 vCPUs (AMD EPYC).", "Our DFT code, r²SCAN single point with band energies (6 atoms, 400 k-points, bands at 4 k-points): 5 s on 4 vCPUs (AMD EPYC).", "Our DFT code, r²SCAN DFPT Γ-point phonons, permittivity and Born charges with their ground state (6 atoms, 484 k-points, further k-points of its own for the field's response): 13 s on 16 vCPUs (AMD EPYC).", "pydefect, finite-size charge corrections, 24 runs: 2 s each on 4 vCPUs (Intel Xeon), summing to 48 s.", "Its runs, timed or not, include those on the perfect crystal, and the semilocal search for the defect's structures."]}}